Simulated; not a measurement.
{"formula": "LaIn2", "space_group": "Imma", "property": "magnetic ground state among collinear orders", "method": {"name": "r²SCAN", "program": "dft", "known_error": "On metals with no moment on V to Ni or in an f shell in our tests, it told rightly whether a magnet has a net moment or is an antiferromagnet in 4 of 7, gave moments to 7 of 18 that have no magnetic order, and made weak magnets' moments several times too large."}, "notes": ["The moments are spins alone, and a site's is that within a sphere whose radius is about 0.4 of its atom's shortest bond.", "The polarisation is averaged over about 0.1 eV."], "caution": "Some of these results are doubtful; see the notes after them.", "structure": {"cell": {"a": 4.778, "b": 7.749, "c": 9.223}, "sites": [["La", "4e", 0, 0.25, 0.0598], ["In", "8h", 0, 0.0536, 0.6598]], "relaxed_in": "r²SCAN", "starting_structure": "a calculated one from the Materials Project"}, "values": {"magnetic_order": "ferromagnetic", "kind_of_order_is_decided_in_this_method": true, "net_moment_μB_per_formula_unit": 0.38, "magnetisation_T": 0.051, "site_moments_μB": {"La": 0.16}, "spin_polarisation_at_fermi_level_percent": 4, "list_of_orders": [{"order": "parallel spins", "energy_meV_per_magnetic_atom": 0}, {"order": "no moments", "energy_meV_per_magnetic_atom": 18.0}]}, "ground_state": {"method": "r²SCAN", "program": "dft", "energy_above_hull_meV_per_atom": 0}, "notes_on_the_results": {"notes": ["By their coarse meshes of k-points, the list's energies can be several meV off.", "Learned potentials relaxed some other structures of this formula and put them higher, and DFT didn't calculate them, so one may still be lower.", "DFT often gives a metal weak moments that the real one lacks, so this one's may not be real.", "This is the lowest state found from 11 collinear starts. The list's distances and energies, per La, are from rougher runs with fewer k-points, on the structure relaxed from parallel spins. With the full k-points, and relaxed only where that promised a gain, the best other state lies 16.7 meV per La higher."]}}